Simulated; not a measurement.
{"material": "amorphous SiO₂/largely crystalline HfO₂ with an oxide layer of 50% Mo and 50% Yb", "family": "dipole layers between amorphous silica and largely crystalline hafnia", "design": {"dopant": "Yb", "codopant": "Mo", "share": 50}, "added_cations_1e14_per_cm2": {"Mo": 3.63, "Yb": 3.63}, "method": "Learned potentials made this structure. NEP89 quenched the two films, and PET-MAD relaxed them, and then, with every mass set to 25 u, melted the middle of the stack at 5000 K, held it at 3200 K for 4.5 ps, cooled it to 1400 K in 9 ps and then to 100 K, and relaxed it. r²SCAN in VASP at 420 eV (PAW, Γ point, dipole correction) then relaxed it for up to 12 steps, towards 0.12 eV/Å. Atoms tagged 0 stayed where the potentials put them, and those tagged 2 moved as one body. A threshold shift is the vacuum step of a blank, which is the same stack with a layer of HfO₂, less this stack's. The learned potential is poor for open 4f shells, so it melted Lu in place of Yb, and only the DFT relaxation tells the two apart. There Yb is trivalent, with its 4f electrons held in the core, so their levels are left out of the gap. Our DFT code has no PAW file of Eu, Gd or Yb with 4f in the core, so VASP calculated these cells. The undoped ones are our DFT code's.", "check_against_measurements": "This method missed its check: for six elements, differences between mean shifts were 0.32 V off, where 0.25 was allowed and predicting no change gives 0.44. That supports a large change's direction, and not its size. The other quantities are unchecked. No measured shift was compared for Mo. No measured shift was compared for Yb.", "limits": "There is no silicon channel, gate metal or fixed charge, and the layer was put at the interface by hand. The potentials have no explicit long-range electrostatics. PET-MAD's energies favour large dipoles more than r²SCAN's do, so it probably exaggerates differences between layers. The slab's free faces can set its gap. The melt's height is fixed by an assumed volume for each oxide, which the added thickness mostly repeats.", "note": "This is one small glass. Its step scatters from glass to glass by 0.6 to 1.2 V, depending on the layer, so only the mean of many is a prediction. A state's shares are of its weight inside VASP's PAW spheres, and another division would give other shares.", "zero_of_the_shifts": "The blank only adds HfO₂ to HfO₂, which should shift nothing, yet its vacuum step lies 0.26 ± 0.05 V from that of the stack with no layer, for an unknown cause. So the zero of these shifts is unsure by about that much, and those from the blank were mostly more negative than the measured ones. This layer's mean shift is negative from the blank and positive from the stack with no layer, so the calculation doesn't show which way it moves a threshold.", "threshold_shift_of_all_cells_V": {"mean": -0.118, "standard_error": 0.078, "cells": 128, "mean_from_the_stack_with_no_layer": 0.147}, "r2SCAN": {"vacuum_step_hafnia_less_silica_eV": -0.777, "slab_gap_eV": 2.504, "highest_filled_state_shares": {"Si": 0.0, "O": 0.9, "Hf": 0.09, "Mo": 0.0, "Yb": 0.01}, "lowest_empty_state_shares": {"Si": 0.02, "O": 0.25, "Hf": 0.0, "Mo": 0.72, "Yb": 0.02}, "threshold_shift_V": -0.839, "largest_force_left_eV_per_angstrom": 0.453, "dopants": {"Mo": {"effective_coordination_number": 3.91, "oxygen_bond_angstrom": 1.779, "share_of_its_oxygens_on_Si": 0.31, "share_of_its_oxygens_on_Hf": 0.38}, "Yb": {"effective_coordination_number": 5.31, "oxygen_bond_angstrom": 2.192, "share_of_its_oxygens_on_Si": 0.33, "share_of_its_oxygens_on_Hf": 0.72}}, "Si_O_Si_bridges": 41, "oxygens_on_one_Si": 14, "O_O_bonds": 0}, "structure_from_the_learned_potentials": {"cell_angstrom": [10.5, 10.5, 30.0], "elements": "Si O Si O O O O O O Si O O O O Si Si O Si O Si O O O O Si O Si Si O O Si O O Si Si Si O O O Si O Si O O O Si Si Si Si O O O O O O O O O O O Si Si O O Si O O Si O O O O Hf O O O O O O O O O O O Hf Hf Hf O Hf O O O O O Hf Hf O O Hf O Hf O O O Hf O O O O Hf Hf O O Hf O O O O Hf Hf O O Hf Hf O O Hf O O Hf O O O Hf Hf O O O Hf O Hf O Hf O Mo O O Yb O O O Mo Mo O O O O O Yb Yb O O Mo O O O O O Yb O", "tags": "11101010110010101110000110000110000010011010110111100110111000100001110011112122211211121222111221212222121122212221211121121112211112211221222211111111111111111111111111", "positions_angstrom": [[4.522, 9.743, 20.159], [1.592, 2.083, 10.806], [2.509, 8.972, 11.666], [9.895, 1.526, 6.226], [0.291, 3.233, 14.808], [2.95, 8.216, 5.504], [6.06, 1.418, 11.961], [3.954, 6.67, 8.929], [2.542, 1.103, 18.746], [0.593, 1.008, 11.616], [7.539, 0.433, 5.457], [5.524, 9.154, 5.429], [3.625, 9.212, 12.834], [8.316, 4.594, 7.869], [6.866, 8.906, 10.725], [4.426, 3.384, 8.752], [1.695, 7.559, 11.716], [7.249, 4.367, 9.082], [4.613, 2.943, 10.308], [0.412, 2.685, 6.769], [1.203, 8.597, 7.415], [1.874, 0.763, 8.393], [1.94, 2.366, 6.352], [7.53, 5.615, 10.085], [8.344, 6.381, 11.251], [10.326, 4.081, 6.204], [7.068, 9.426, 5.899], [8.041, 10.284, 8.499], [0.317, 2.795, 8.398], [5.782, 8.194, 9.781], [10.184, 1.743, 14.516], [9.375, 7.399, 7.449], [2.1, 6.208, 6.998], [9.219, 7.242, 5.832], [4.06, 9.236, 6.158], [2.875, 1.327, 7.203], [10.24, 1.537, 12.874], [3.12, 4.274, 8.423], [8.546, 5.795, 5.507], [5.984, 2.814, 11.166], [9.561, 0.364, 19.062], [1.636, 7.568, 6.225], [8.11, 7.947, 11.029], [5.764, 4.244, 8.398], [7.243, 3.108, 10.165], [1.442, 3.938, 15.744], [8.265, 1.59, 6.334], [4.299, 8.231, 9.169], [0.7, 6.896, 10.612], [0.784, 4.471, 17.158], [7.5, 10.198, 9.993], [0.289, 7.352, 5.299], [3.415, 0.221, 6.16], [9.942, 6.1, 11.269], [3.285, 8.994, 10.212], [9.588, 9.929, 8.163], [2.09, 5.306, 15.22], [8.662, 1.662, 15.138], [6.136, 9.319, 12.076], [7.849, 1.303, 7.913], [10.303, 8.498, 8.213], [2.657, 5.803, 8.473], [1.499, 5.925, 9.602], [7.112, 9.356, 7.531], [8.732, 4.411, 6.326], [4.313, 8.902, 7.71], [8.168, 8.371, 5.298], [0.888, 1.639, 9.37], [1.426, 10.16, 11.959], [0.079, 8.11, 9.741], [4.19, 2.051, 7.849], [7.878, 3.098, 5.833], [5.655, 6.087, 16.951], [3.857, 0.344, 16.608], [0.787, 3.147, 20.78], [7.863, 5.89, 21.011], [0.788, 4.204, 24.701], [8.466, 8.847, 14.543], [4.29, 4.205, 24.702], [0.789, 9.454, 24.702], [9.541, 1.795, 22.692], [4.074, 3.311, 20.967], [7.545, 3.819, 14.606], [7.79, 9.452, 24.701], [7.704, 10.046, 19.098], [8.016, 4.614, 19.186], [6.106, 6.905, 20.35], [4.291, 9.453, 24.702], [3.871, 2.259, 17.564], [6.04, 9.77, 22.882], [6.038, 1.797, 22.692], [9.541, 9.77, 22.881], [4.895, 8.462, 21.005], [7.83, 8.333, 20.16], [4.01, 4.844, 19.387], [2.539, 8.303, 24.272], [4.286, 7.013, 24.639], [4.225, 5.997, 21.07], [9.541, 3.053, 24.274], [9.61, 3.26, 18.948], [4.29, 5.638, 23.172], [7.792, 4.204, 24.702], [7.792, 7.011, 24.642], [4.291, 1.763, 24.649], [9.567, 7.17, 20.59], [2.539, 4.522, 22.883], [7.519, 3.819, 17.266], [4.711, 6.866, 18.724], [9.541, 4.517, 22.879], [6.04, 3.053, 24.275], [9.541, 8.302, 24.273], [7.622, 0.67, 20.831], [0.79, 7.011, 24.646], [4.291, 0.391, 23.176], [2.534, 7.049, 22.688], [2.59, 3.461, 18.924], [0.791, 1.762, 24.648], [9.658, 5.889, 19.027], [0.731, 4.531, 19.257], [3.971, 9.024, 17.452], [2.542, 1.8, 22.694], [4.31, 0.615, 20.998], [5.946, 2.559, 20.692], [2.54, 3.055, 24.276], [0.89, 0.625, 20.966], [0.551, 8.37, 20.071], [9.556, 1.892, 20.491], [6.041, 4.52, 22.884], [6.041, 7.046, 22.69], [2.47, 2.054, 20.572], [5.339, 2.082, 18.872], [7.89, 3.175, 20.706], [3.12, 9.222, 19.474], [7.791, 0.388, 23.174], [0.789, 5.64, 23.172], [6.005, 4.554, 19.843], [7.329, 6.47, 15.6], [7.79, 1.761, 24.644], [0.791, 0.39, 23.175], [0.746, 5.876, 21.046], [7.792, 5.637, 23.172], [9.543, 7.046, 22.69], [6.04, 8.303, 24.272], [2.541, 9.774, 22.885], [6.606, 4.947, 13.752], [2.225, 6.021, 18.866], [5.538, 9.802, 18.87], [2.491, 7.38, 20.564], [7.707, 6.049, 12.727], [4.543, 4.437, 17.433], [0.62, 0.614, 15.16], [5.03, 0.106, 12.92], [7.342, 2.304, 16.34], [4.72, 7.702, 16.262], [8.019, 8.91, 17.337], [5.644, 2.285, 15.961], [5.597, 10.46, 14.485], [2.046, 8.681, 17.205], [2.638, 0.801, 14.959], [1.52, 6.582, 16.768], [5.258, 5.352, 14.753], [2.558, 2.706, 15.955], [8.465, 7.883, 15.926], [5.925, 3.996, 12.338], [3.662, 1.266, 13.14], [10.237, 0.793, 10.218], [7.462, 1.074, 17.552], [10.107, 7.27, 16.176], [1.062, 10.037, 18.884], [7.079, 6.302, 18.382]]}, "structure_after_r2SCAN": {"cell_angstrom": [10.5, 10.5, 30.0], "elements": "Si O Si O O O O O O Si O O O O Si Si O Si O Si O O O O Si O Si Si O O Si O O Si Si Si O O O Si O Si O O O Si Si Si Si O O O O O O O O O O O Si Si O O Si O O Si O O O O Hf O O O O O O O O O O O Hf Hf Hf O Hf O O O O O Hf Hf O O Hf O Hf O O O Hf O O O O Hf Hf O O Hf O O O O Hf Hf O O Hf Hf O O Hf O O Hf O O O Hf Hf O O O Hf O Hf O Hf O Mo O O Yb O O O Mo Mo O O O O O Yb Yb O O Mo O O O O O Yb O", "tags": "11101010110010101110000110000110000010011010110111100110111000100001110011112122211211121222111221212222121122212221211121121112211112211221222211111111111111111111111111", "positions_angstrom": [[4.974, 8.833, 20.127], [1.601, 2.082, 10.796], [2.647, 8.916, 11.708], [9.895, 1.526, 6.226], [0.454, 2.617, 14.985], [2.95, 8.216, 5.504], [6.194, 1.301, 11.801], [3.954, 6.67, 8.929], [2.99, 0.161, 18.693], [0.667, 0.922, 11.563], [7.539, 0.433, 5.457], [5.524, 9.154, 5.429], [3.626, 9.169, 13.002], [8.316, 4.594, 7.869], [6.905, 8.73, 10.656], [4.426, 3.384, 8.752], [1.767, 7.54, 11.705], [7.263, 4.351, 9.077], [4.653, 2.916, 10.301], [0.412, 2.685, 6.769], [1.203, 8.597, 7.415], [1.874, 0.763, 8.393], [1.94, 2.366, 6.352], [7.588, 5.536, 10.137], [8.405, 6.226, 11.36], [10.326, 4.081, 6.204], [7.068, 9.426, 5.899], [8.041, 10.284, 8.499], [0.317, 2.795, 8.398], [5.951, 8.027, 9.58], [10.364, 1.191, 14.473], [9.375, 7.399, 7.449], [2.1, 6.208, 6.998], [9.219, 7.242, 5.832], [4.06, 9.236, 6.158], [2.875, 1.327, 7.203], [10.278, 1.304, 12.831], [3.12, 4.274, 8.423], [8.546, 5.795, 5.507], [6.058, 2.763, 11.107], [9.958, -0.508, 19.071], [1.636, 7.568, 6.225], [8.081, 7.796, 11.206], [5.764, 4.244, 8.398], [7.29, 3.037, 10.079], [1.763, 3.174, 15.79], [8.265, 1.59, 6.334], [4.413, 8.188, 9.147], [0.728, 6.898, 10.619], [1.252, 3.733, 17.241], [7.576, 10.052, 10.005], [0.289, 7.352, 5.299], [3.415, 0.221, 6.16], [10.019, 6.054, 11.287], [3.528, 8.938, 10.312], [9.588, 9.929, 8.163], [2.43, 4.513, 15.206], [8.849, 0.962, 15.079], [5.958, 9.125, 11.87], [7.849, 1.303, 7.913], [10.303, 8.498, 8.213], [2.657, 5.803, 8.473], [1.51, 5.931, 9.595], [7.112, 9.356, 7.531], [8.732, 4.411, 6.326], [4.313, 8.902, 7.71], [8.168, 8.371, 5.298], [0.893, 1.642, 9.364], [1.596, 10.137, 11.844], [0.074, 8.1, 9.746], [4.19, 2.051, 7.849], [7.878, 3.098, 5.833], [5.993, 5.297, 17.049], [4.191, -0.413, 16.394], [1.237, 2.21, 20.773], [8.315, 4.979, 21.016], [1.237, 3.268, 24.683], [9.136, 7.927, 14.575], [4.739, 3.268, 24.683], [1.238, 8.517, 24.684], [9.99, 0.858, 22.674], [4.519, 2.384, 21.007], [7.705, 3.152, 14.505], [8.238, 8.516, 24.683], [8.116, 9.168, 19.099], [8.468, 3.736, 19.186], [6.558, 5.988, 20.387], [4.74, 8.516, 24.683], [4.215, 1.445, 17.478], [6.489, 8.834, 22.864], [6.487, 0.86, 22.674], [9.99, 8.833, 22.863], [5.395, 7.572, 20.973], [8.292, 7.446, 20.136], [4.48, 3.895, 19.439], [2.988, 7.366, 24.254], [4.735, 6.076, 24.621], [4.674, 5.069, 21.097], [9.99, 2.117, 24.256], [10.069, 2.39, 18.95], [4.739, 4.701, 23.153], [8.241, 3.267, 24.684], [8.241, 6.075, 24.624], [4.74, 0.826, 24.631], [10.005, 6.279, 20.599], [2.988, 3.585, 22.865], [7.989, 3.02, 17.247], [5.177, 5.874, 18.848], [9.99, 3.581, 22.861], [6.489, 2.116, 24.257], [9.99, 7.365, 24.255], [7.996, -0.238, 20.804], [1.239, 6.075, 24.628], [4.74, -0.546, 23.158], [2.983, 6.112, 22.67], [3.01, 2.549, 18.95], [1.24, 0.826, 24.629], [10.091, 5.0, 19.069], [1.185, 3.661, 19.299], [4.246, 8.412, 17.423], [2.991, 0.864, 22.676], [4.748, -0.307, 20.981], [6.378, 1.637, 20.675], [2.989, 2.118, 24.258], [1.355, -0.299, 20.943], [0.995, 7.45, 20.084], [10.001, 1.027, 20.481], [6.49, 3.584, 22.866], [6.49, 6.109, 22.672], [2.937, 1.125, 20.545], [5.626, 1.266, 18.862], [8.334, 2.247, 20.675], [3.562, 8.302, 19.469], [8.24, -0.549, 23.156], [1.238, 4.703, 23.154], [6.467, 3.616, 19.852], [7.646, 5.713, 15.576], [8.239, 0.825, 24.626], [1.24, -0.546, 23.157], [1.196, 4.967, 21.048], [8.241, 4.7, 23.154], [9.992, 6.109, 22.672], [6.489, 7.366, 24.254], [2.99, 8.837, 22.866], [6.875, 4.51, 13.886], [2.698, 5.138, 18.905], [5.938, 8.959, 18.805], [2.953, 6.464, 20.572], [7.905, 5.694, 12.817], [4.93, 3.623, 17.445], [0.805, -0.029, 14.906], [5.278, 0.063, 12.852], [7.645, 1.508, 16.388], [4.902, 6.883, 16.444], [8.469, 8.068, 17.312], [5.93, 1.587, 16.067], [6.108, 10.269, 14.284], [2.335, 7.98, 17.2], [2.825, -0.037, 14.788], [2.082, 5.783, 16.827], [5.493, 4.733, 14.906], [2.789, 1.883, 15.974], [8.959, 6.994, 15.966], [6.06, 3.827, 12.344], [3.918, 1.13, 13.321], [10.281, 0.739, 10.186], [7.818, 0.261, 17.589], [10.542, 6.305, 16.326], [1.441, 9.152, 18.945], [7.526, 5.417, 18.38]]}, "run_times": ["melt and quench of 2 cells with the learned potential PET-MAD, 64 runs (170 atoms): 2,215 to 4,688 s each on 4 vCPUs (AMD EPYC, Intel Xeon).", "r²SCAN relaxation in VASP, 128 runs (170 atoms): 1,305 to 7,396 s each on 16 vCPUs (AMD EPYC, Intel Xeon).", "HSE06 single point in VASP, 4 runs (170 atoms): 1,923 to 3,424 s each on 16 vCPUs (AMD EPYC, Intel Xeon)."]}